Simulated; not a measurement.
{"formula": "CaMgPt2Al2", "space_group": "P-3m1", "property": "orbital make-up of the electronic states", "method": {"name": "r²SCAN, with Löwdin's projections of the states", "program": "our DFT code", "known_error": "In our tests on 61 crystals, our DFT code and VASP agreed within 0.05 eV on a centre and 1 point on a share nine times in ten, but another choice of orbitals often changes a share by 10 to 60% of itself, and typically moves a centre by 0.1 eV, or by 0.3 for an early metal's d and 0.7 for a metal's p."}, "notes": ["Our DFT code projects the states on free atoms' orbitals, made orthogonal by Löwdin's method, and our own script averages over energy, so counts and shares are approximate.", "A shell's centre is the mean energy of the middle 80% of its filled states, over all its element's atoms, and its marks are the means around their 10% and 90% points. Its count includes its share of the bonds, so a formally empty shell has one too.", "Energies are from the Fermi level, and states are counted down to −12 eV, or −17 for Al 3p. A shell may have gaps between its marks, so its centre is a mean and needn't be a level. Weight in a distant band can pull a mark far out, and the centre too.", "Densities of states are of both spins, and are converged to about 5%, except beside narrow peaks and in dips. Those at the Fermi level are averaged over about 0.1 eV, so beside a steep edge they take in its tail.", "The rest of the states lies in shells that aren't named, such as most elements' outer s, or in no orbital, as between the atoms. Most metals' empty p shells aren't projected on, so their neighbours' counts and shares take in part of that weight.", "The empty d shell of Ca is projected on for the shares, and not for the counts.", "The d shell of Ca is wide enough to take in part of the neighbours' states, so its weight at the Fermi level can be too high.", "These states are calculated without spin–orbit coupling, which would split Pt 5d."], "values": {"filled_shells": {"Pt 5d": {"electrons_per_atom": 9.2, "centre_eV": -3.69, "lower_mark_eV": -5.2, "upper_mark_eV": -2.4}, "Al 3p": {"electrons_per_atom": 2.5, "centre_eV": -3.24, "lower_mark_eV": -6.6, "upper_mark_eV": -0.4}}, "states_at_the_fermi_level_per_eV_per_atom": 0.41, "mean_states_per_eV_per_atom_in_ranges_from_the_fermi_level": {"−1.5 to 0 eV": 0.35, "−0.3 to 0 eV": 0.41, "0 to 0.3 eV": 0.39, "0 to 1.5 eV": 0.37}, "shares_at_the_fermi_level_percent": {"Al 3p": 49, "Pt 5d": 18, "Ca 3d": 12, "the rest": 21}, "states_at_the_fermi_level_per_eV_per_atom_of_its_element": {"Ca 3d": 0.3, "Pt 5d": 0.22, "Al 3p": 0.6}}, "structure": {"cell": {"a": 4.377, "c": 6.852}, "sites": [["Ca", "1a", 0, 0, 0], ["Mg", "1b", 0, 0, 0.5], ["Pt", "2d", "1/3", "2/3", 0.3019], ["Al", "2d", "1/3", "2/3", 0.687]], "relaxed_in": "r²SCAN", "starting_structure": "a calculated one from the Alexandria database"}, "ground_state": {"method": "r²SCAN", "program": "our DFT code", "energy_above_hull_meV_per_atom": 31, "magnetic_order": "none"}, "notes_on_the_results": {"notes": ["Within 1.5 eV of the Fermi level the density of states, per eV and atom and averaged over about 0.1 eV, is highest (0.43) at −0.80 eV. Within 1.5 eV of the Fermi level it is lowest (0.27) at −1.40 eV."]}, "run_times": {"this_property": ["Our DFT code, r²SCAN single point with density of states, 2 runs (6 atoms, 405 k-points, 2,890-point k-mesh for the density of states): 10 s each on 16 vCPUs (AMD EPYC).", "Of these, the runs added for the analysis of the shells (methods run: r²SCAN) used 2.7 vCPU-minutes.", "Of these, the runs added for the analysis of the Fermi level (methods run: r²SCAN) used 2.7 vCPU-minutes.", "A calculation may also rest on runs that weren't added for it."]}}